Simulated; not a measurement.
{"formula": "CaVSi4O11", "space_group": "Pna2_1", "property": "orbital make-up of the electronic states", "method": {"name": "r²SCAN+U (U = 1 eV on V), with Löwdin's projections of the states", "program": "our DFT code", "known_error": "In our tests on eleven compounds of Cr to Ni, VASP's U, which acts on other orbitals than our DFT code's, gave the d states 1 to 9 points more of the valence edge, in one made the lowest empty state another band's, and moved the d states' centre up by up to 0.4 eV and the anion's p down by up to 0.6 in the five where those were compared, while another choice of orbitals often changes a share by 10 to 60% of itself."}, "notes": ["Our DFT code projects the states on free atoms' orbitals, made orthogonal by Löwdin's method, and our own script averages over energy, so counts and shares are approximate.", "A shell's centre is the mean energy of the middle 80% of its filled states, over all its element's atoms, and its marks are the means around their 10% and 90% points. Its count includes its share of the bonds, so a formally empty shell has one too.", "What a shell has below the lowest energy that is counted, as in the 2s bands of N, O and F, is left out, so its count can be short.", "Energies are from the valence-band top, and states are counted down to −12 eV. A shell may have gaps between its marks, so its centre is a mean and needn't be a level. Weight in a distant band can pull a mark far out, and the centre too.", "The U lowers the filled states of the shell that it acts on and raises the empty ones, so these figures depend on its size.", "The shares of the highest filled and the lowest empty state are means over any states that are degenerate with them. Those within 0.3 eV can differ, since a flatter band nearby can outweigh that state.", "The rest of the states lies in shells that aren't named, such as most elements' outer s, or in no orbital, as between the atoms. Most metals' empty p shells aren't projected on, so their neighbours' counts and shares take in part of that weight.", "The empty d shell of Ca is projected on for the shares, and not for the counts.", "The d shell of Ca is wide enough to take in part of the neighbours' states, so its weight in the filled states can be too high.", "The remaining notes are on the crystal's structure and ground state.", "r²SCAN+U can choose the wrong magnetic order, or give one to a crystal that really has none.", "A U can give moments to a compound with one d electron that really has none, as it does the metal SrVO₃, and VO₂, whose ions really pair."], "caution": "The crystal's structure or ground state is in some doubt; see the notes after the results.", "structure": {"cell": {"a": 9.527, "b": 12.162, "c": 8.983}, "sites": [["Ca", "4a", 0.2186, 0.0866, 0.0008], ["V", "4a", 0.0284, 0.0131, 0.302], ["Si", "4a", 0.0173, 0.7392, 0.6729], ["Si", "4a", 0.0247, 0.7417, 0.336], ["Si", "4a", 0.2322, 0.3366, 0.6748], ["Si", "4a", 0.2413, 0.3353, 0.3348], ["O", "4a", 0.041, 0.1381, 0.8423], ["O", "4a", 0.0583, 0.6924, 0.5049], ["O", "4a", 0.048, 0.1401, 0.1641], ["O", "4a", 0.0811, 0.3445, 0.7587], ["O", "4a", 0.093, 0.0492, 0.4567], ["O", "4a", 0.094, 0.3461, 0.2437], ["O", "4a", 0.1665, 0.736, 0.7597], ["O", "4a", 0.1757, 0.9499, 0.8307], ["O", "4a", 0.1783, 0.7392, 0.2581], ["O", "4a", 0.1876, 0.9527, 0.1805], ["O", "4a", 0.2025, 0.3019, 0.5042]], "relaxed_in": "r²SCAN+U (U = 1 eV on V)", "starting_structure": "a calculated one from the Materials Project"}, "values": {"filled_shells": {"V 3d": {"electrons_per_atom": 3.0, "centre_eV": -2.94, "lower_mark_eV": -5.7, "upper_mark_eV": 0.0}, "Si 3p": {"electrons_per_atom": 0.9, "centre_eV": -6.48, "lower_mark_eV": -8.8, "upper_mark_eV": -4.0}, "O 2p": {"electrons_per_atom": 5.1, "centre_eV": -4.5, "lower_mark_eV": -8.0, "upper_mark_eV": -2.5}}, "shares_within_0.3_eV_of_the_valence_band_top_percent": {"V 3d": 82, "O 2p": 15, "Ca 3d": 1, "Si 3p": 1, "the rest": 2}, "shares_within_0.3_eV_of_the_conduction_band_bottom_percent": {"V 3d": 67, "O 2p": 27, "Si 3p": 1, "Ca 3d": 1, "the rest": 5}, "shares_of_the_highest_filled_state_percent": {"V 3d": 82, "O 2p": 15, "Ca 3d": 1, "Si 3p": 1, "the rest": 2}, "shares_of_the_lowest_empty_state_percent": {"V 3d": 66, "O 2p": 26, "Si 3p": 1, "Ca 3d": 1, "the rest": 6}}, "ground_state": {"method": "r²SCAN+U", "program": "our DFT code", "energy_above_hull_meV_per_atom": 59, "magnetic_order": "antiferromagnetic", "kind_of_order_is_decided_in_this_method": false}, "notes_on_the_results": {"notes": ["The remaining notes are on the crystal's structure and ground state.", "The magnetic order is undecided, since the lowest states are too close to rank with confidence.", "The gap depends on the order: in r²SCAN+U and on the same k-points, another state, with a net moment of 1.0 μB per formula unit, has a gap that is 0.07 eV narrower.", "The electrons with a U may settle in several states, and this is the lowest that a search found in this cell."]}, "run_times": {"this_property": ["Our DFT code, r²SCAN+U single point with density of states, 2 runs (68 atoms, 3×3×3 k-mesh, 210-point k-mesh for the density of states, spin-polarised): 22 to 26 min each on 16 vCPUs (AMD EPYC).", "Of these, the runs added for the analysis of the shells (methods run: r²SCAN+U) used 5.8 vCPU-hours.", "Of these, the runs added for the analysis of the band edges (methods run: r²SCAN+U) used 7.0 vCPU-hours.", "A calculation may also rest on runs that weren't added for it."]}}